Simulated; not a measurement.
{"material": "SiH on SnSe₂", "family": "stacked monolayers of unlike semiconductors", "design": {"first": "SnSe2", "second": "SiH"}, "what": "The band offsets of one monolayer on another. The barrier for an electron is the second sheet's conduction edge less the first's, and for a hole the first's valence edge less the second's. Where a sheet's two faces are of different elements, the one named last faces the other sheet. A polar sheet's free structure may be given either way up. No sheet's stability was tested. Structures are Cartesian, in Å.", "method": "Each free sheet is relaxed in r²SCAN+rVV10 within its structure type, after a rough relaxation in PBEsol. Its band edges against the vacuum are HSE06's, with r²SCAN's shift by spin–orbit coupling. A slightly strained common cell, relaxed in r²SCAN+rVV10, adds the dipole that joining makes. It stands for a twisted or incommensurate stack, on which the spacing and binding depend. The sheets' mixing of states and screening of each other are left out, as are excitons, and an alloy is one ordered cell. All is in VASP, without spin polarisation.", "check_against_measurements": {"summary": "No barrier for electrons was scored against a measurement in this family. Five between dichalcogenides of Mo, W or Pt were missed by 0.07 eV on average (Baranowski 2017, Li 2021, Catanzaro 2023, Zhao 2024, Zhang 2025). The one that was found for another sheet, from MoS₂ into BN, is converted from two measurements for holes that disagree (Xing 2020, Huberich 2026), and the calculation is 1.3 eV under their mean. The barrier for holes failed its check, mostly through doubtful measurements that it missed by up to 2.8 eV, as from WSe₂ into SnS₂ (Zribi 2019). It was 0.4 to 0.5 eV too small into BN from three dichalcogenides (Ulstrup 2019, Sushko 2020, Magorrian 2022), and 0.4 too large from MoSe₂ into PbI₂ (Xiao 2020). From WS₂ into GaS it is 0.97 eV, against 0.58 for stoichiometric GaS and 0.92 for a sulphur-poor film (Lu 2021). The least change below is a guess from those misses. No binding energy was checked.", "properties": {"barrier for electrons": {"bar": "unchecked", "least_change_taken_as_resolved": "0.6 eV"}}, "failed": {"barrier for holes": "an error in a change of 1.12 eV, against a bar of 0.35 and 1.07 for predicting no change, mostly through three doubtful measurements among nine"}}, "caution": "Some of these results are doubtful; see the notes after them.", "first": {"name": "SnSe2", "formula": "SnSe2", "structure_type": "octahedra, like CdI₂", "edges_against_the_facing_vacuum_eV": {"r2SCAN": {"valence": -6.34, "conduction": -5.214}, "HSE06": {"valence": -6.574, "conduction": -5.08}, "HSE06_with_spin_orbit_shift": {"valence": -6.52, "conduction": -5.068}}, "edges_in_this_cell's_zone": ["Γ", "M"], "gap_eV": 1.452, "least_direct_gap_eV": 1.83, "vacuum_rise_from_far_to_facing_side_eV": -0.0, "before_relaxing": {"symbols": ["Se", "Sn", "Se"], "cell": [[3.7037, 0.0, 0.0], [-1.85185, 3.207498, 0.0], [0.0, 0.0, 16.922763]], "positions": [[-0.0, 2.138332, 7.0], [0.0, 0.0, 8.461381], [1.85185, 1.069166, 9.922763]]}, "relaxed": {"symbols": ["Se", "Sn", "Se"], "cell": [[3.819432, 0.0, 0.0], [-1.909716, 3.307725, 0.0], [0.0, 0.0, 17.158352]], "positions": [[-0.0, 2.20515, 7.0], [-0.0, 0.0, 8.579176], [1.909716, 1.102575, 10.158352]]}}, "second": {"name": "SiH", "formula": "SiH", "structure_type": "a honeycomb capped on both sides", "edges_against_the_facing_vacuum_eV": {"r2SCAN": {"valence": -5.288, "conduction": -2.831}, "HSE06": {"valence": -5.566, "conduction": -2.642}, "HSE06_with_spin_orbit_shift": {"valence": -5.55, "conduction": -2.643}}, "edges_in_this_cell's_zone": ["Γ", "M"], "gap_eV": 2.907, "least_direct_gap_eV": 3.195, "vacuum_rise_from_far_to_facing_side_eV": -0.0, "before_relaxing": {"symbols": ["H", "Si", "Si", "H"], "cell": [[3.7074, 0.0, 0.0], [-1.8537, 3.210703, 0.0], [0.0, 0.0, 17.428893]], "positions": [[0.0, 0.0, 7.0], [0.0, 0.0, 8.42], [-0.0, 2.140468, 9.008893], [-0.0, 2.140468, 10.428893]]}, "relaxed": {"symbols": ["H", "Si", "Si", "H"], "cell": [[3.856507, 0.0, 0.0], [-1.928253, 3.339833, 0.0], [0.0, 0.0, 17.708693]], "positions": [[0.0, 0.0, 7.0], [0.0, 0.0, 8.491607], [0.0, 2.226555, 9.217086], [0.0, 2.226555, 10.708693]]}}, "alignment": "type II, with electrons in SnSe₂ and holes in SiH, 0.56 eV apart", "barriers_from_first_into_second_eV": {"electron": 2.342, "hole": -0.887}, "stack": {"principal_strains": [[0.0049, 0.0049], [-0.0048, -0.0048]], "spacing_A": 2.715, "rigid_binding_meV_per_A2": 8.21, "rise_of_second_sheet_by_the_dipole_eV": -0.083, "before_relaxing": {"symbols": ["Se", "Sn", "Se", "Se", "Sn", "Se", "Se", "Sn", "Se", "Se", "Sn", "Se", "Se", "Sn", "Se", "Se", "Sn", "Se", "Se", "Sn", "Se", "H", "Si", "Si", "H", "H", "Si", "Si", "H", "H", "Si", "Si", "H", "H", "Si", "Si", "H", "H", "Si", "Si", "H", "H", "Si", "Si", "H", "H", "Si", "Si", "H"], "cell": [[10.154431, 0.0, 0.0], [5.077216, 8.793996, 0.0], [0.0, 0.0, 23.585045]], "positions": [[10.154431, 5.862664, 7.0], [8.703799, 7.53771, 8.579176], [7.978482, 5.443902, 10.158352], [3.626583, 4.606379, 7.0], [12.330381, 6.281425, 8.579176], [11.605064, 4.187617, 10.158352], [7.253165, 3.350094, 7.0], [5.802532, 5.02514, 8.579176], [5.077216, 2.931332, 10.158352], [10.879748, 2.093808, 7.0], [9.429115, 3.768855, 8.579176], [8.703798, 1.675047, 10.158352], [4.351899, 0.837523, 7.0], [2.901266, 2.51257, 8.579176], [2.17595, 0.418762, 10.158352], [13.055698, 8.375234, 7.0], [6.527849, 1.256285, 8.579176], [10.879748, 7.956472, 10.158352], [6.527849, 7.118949, 7.0], [0.0, 0.0, 8.579176], [4.3519, 6.700187, 10.158352], [11.915065, 7.70771, 16.585045], [11.915065, 7.70771, 15.093438], [12.640381, 5.613902, 14.367959], [12.640381, 5.613902, 12.876352], [8.288482, 6.451425, 16.585045], [8.288482, 6.451425, 15.093438], [9.013799, 4.357617, 14.367959], [9.013799, 4.357617, 12.876352], [11.189748, 3.938855, 16.585045], [11.189748, 3.938855, 15.093438], [1.760633, 1.845047, 14.367959], [1.760633, 1.845047, 12.876352], [4.661899, 5.19514, 16.585045], [4.661899, 5.19514, 15.093438], [5.387216, 3.101332, 14.367959], [5.387216, 3.101332, 12.876352], [7.563165, 2.68257, 16.585045], [7.563165, 2.68257, 15.093438], [8.288482, 0.588762, 14.367959], [8.288482, 0.588762, 12.876352], [3.936583, 1.426285, 16.585045], [3.936583, 1.426285, 15.093438], [9.739115, 8.126473, 14.367959], [9.739115, 8.126473, 12.876352], [0.31, 0.17, 16.585045], [0.31, 0.17, 15.093438], [6.112533, 6.870187, 14.367959], [6.112533, 6.870187, 12.876352]]}, "relaxed": {"symbols": ["Se", "Sn", "Se", "Se", "Sn", "Se", "Se", "Sn", "Se", "Se", "Sn", "Se", "Se", "Sn", "Se", "Se", "Sn", "Se", "Se", "Sn", "Se", "H", "Si", "Si", "H", "H", "Si", "Si", "H", "H", "Si", "Si", "H", "H", "Si", "Si", "H", "H", "Si", "Si", "H", "H", "Si", "Si", "H", "H", "Si", "Si", "H"], "cell": [[10.154431, 0.0, 0.0], [5.077216, 8.793996, 0.0], [0.0, 0.0, 23.580228]], "positions": [[10.153915, 5.862549, 7.004359], [8.702614, 7.537705, 8.574295], [7.975208, 5.447128, 10.150107], [3.626239, 4.607789, 7.001246], [12.330738, 6.281601, 8.57537], [11.60304, 4.18549, 10.152118], [7.253281, 3.35037, 7.000972], [5.802665, 5.026737, 8.572491], [5.073223, 2.929091, 10.135822], [10.881196, 2.092807, 7.001092], [9.429739, 3.768812, 8.575221], [8.706718, 1.682044, 10.14621], [4.351203, 0.836215, 7.000545], [2.900393, 2.512282, 8.572893], [2.177559, 0.413201, 10.150027], [13.056873, 8.376536, 7.000597], [6.528382, 1.255927, 8.571372], [10.887248, 7.955316, 10.146288], [6.526559, 7.118738, 7.0], [0.000311, -0.000722, 8.571984], [4.349417, 6.701106, 10.151683], [11.914278, 7.707383, 16.579632], [11.91343, 7.708431, 15.088001], [12.640422, 5.615018, 14.351257], [12.640753, 5.615267, 12.859266], [8.288461, 6.45058, 16.579141], [8.288504, 6.449519, 15.087249], [9.015261, 4.355458, 14.35142], [9.016066, 4.355321, 12.860278], [11.189977, 3.939425, 16.579228], [11.189877, 3.940151, 15.087461], [1.759973, 1.847888, 14.352292], [1.759518, 1.848181, 12.860794], [4.66145, 5.19629, 16.579482], [4.661721, 5.194653, 15.08784], [5.389472, 3.101438, 14.360788], [5.389938, 3.102824, 12.872163], [7.564426, 2.682449, 16.580228], [7.564029, 2.681856, 15.089024], [8.28783, 0.586376, 14.354443], [8.286699, 0.584446, 12.863508], [3.935925, 1.426224, 16.579509], [3.936376, 1.426719, 15.087991], [9.736336, 8.126271, 14.354805], [9.734748, 8.127097, 12.863899], [0.310248, 0.170047, 16.578847], [0.310598, 0.170106, 15.086764], [6.113429, 6.869844, 14.350724], [6.114406, 6.870582, 12.858656]]}}, "notes_on_the_results": {"warnings": ["Whatever its alignment is said to be, the junction has next to no gap, by HSE06's or r²SCAN's edges or at the k-points of the strained stack. Electrons can then cross between the sheets, which the stack's coarse k-mesh counts badly, so the dipole, the barriers and the type of alignment are unreliable."]}, "run_times": ["r²SCAN+rVV10 relaxation of a free sheet in VASP, on 8×8 k-points, 2 runs (3 to 4 atoms): 206 to 211 s each on 16 vCPUs (AMD EPYC).", "r²SCAN and HSE06 bands of a free sheet in VASP, on 12×12 k-points, 2 runs (3 to 4 atoms): 108 to 139 s each on 16 vCPUs (Intel Xeon).", "r²SCAN bands of a free sheet with spin–orbit coupling in VASP, on 24×24 k-points, 2 runs (3 to 4 atoms): 93 to 206 s each on 16 vCPUs (AMD EPYC).", "r²SCAN+rVV10 search for the stack's spacing in VASP, on 2×2 k-points (49 atoms): 357 s on 16 vCPUs (AMD EPYC).", "r²SCAN+rVV10 relaxation of the stack in VASP, on 2×2 k-points (49 atoms): 791 s on 16 vCPUs (AMD EPYC).", "r²SCAN+rVV10 energy and dipole of the stack in VASP, on 2×2 k-points (49 atoms): 237 s on 16 vCPUs (AMD EPYC).", "r²SCAN+rVV10 energy and dipole of the stack's lower sheet in VASP, on 2×2 k-points (21 atoms): 132 s on 16 vCPUs (AMD EPYC).", "r²SCAN+rVV10 energy and dipole of the stack's upper sheet in VASP, on 2×2 k-points (28 atoms): 200 s on 16 vCPUs (AMD EPYC)."]}